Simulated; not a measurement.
{"series": "exchange with a surface group, as the reaction changes (crystal: Si; face: (001)-2×1; cover of the other sites: H; at a surface Si atom)", "what_changes": "the reaction", "about": "These values are gathered from the members' own records, and the series may have further members that aren't given here. A pair of members is compared in the methods that have both. The methods disagree on it if two put it in opposite orders, each by more than any stated margin, and it's otherwise too close to tell if one is within that margin. Signs are counted likewise. A percentage is null where the mean size is within the margin. Agreement between methods doesn't show that they're right.", "quantities": [{"quantity": "the barrier from the lowest earlier minimum on the surface to the saddle, in eV", "methods_and_checks": [{"for": ["AsH₃(g) + H* → AsH₂* + H₂(g)", "BCl₃(g) + H* → BCl₂* + HCl(g)", "GaCl₃(g) + H* → GaCl₂* + HCl(g)", "GeCl₄(g) + H* → GeCl₃* + HCl(g)", "GeH₄(g) + H* → GeH₃* + H₂(g)", "Ge₂H₆(g) + H* → GeH₃* + GeH₄(g)", "PH₃(g) + H* → PH₂* + H₂(g)", "SiCl₄(g) + H* → SiCl₃* + HCl(g)", "SiHCl₃(g) + H* → SiHCl₂* + HCl(g)", "SiH₄(g) + H* → SiH₃* + H₂(g)", "Si₂H₆(g) + H* → SiH₃* + SiH₄(g)", "Si₂H₆(g) + H* → Si₂H₅* + H₂(g)", "Si₃H₈(g) + H* → SiH₃* + Si₂H₆(g)", "Si₃H₈(g) + H* → Si₂H₅* + SiH₄(g)", "SnH₄(g) + H* → SnH₃* + H₂(g)"], "about": "Plane-wave PAW DFT on slabs in the DFT code, with no zero-point terms. A learned potential proposed the structures, r²SCAN+rVV10 converged them, and any other method is a single point on those. This sort of step hasn't been checked against measurements. Where 17 of our saddles' energies from the gas were set against experiments, mostly for small molecules on silicon and metals, r²SCAN+rVV10 was off by 0.38 eV on average (70% of their mean size), and too low in 16. On the same structures the error was 0.30 eV (55%) in rev-vdW-DF2, 0.28 eV (51%) in RPBE. RPBE has no dispersion term, so can put a state that dispersion binds, as it does a large adsorbed molecule, far too high. The methods' agreement is therefore also counted without it. A value “on a cluster” is a hybrid's on the slab, corrected to the named method on a cluster that is cut from it, and so isn't independent of that hybrid's."}, {"for": ["BH₃(g) + H* → BH₂* + H₂(g)", "SnCl₄(g) + H* → SnCl₃* + HCl(g)"], "about": "Plane-wave PAW DFT on slabs in the DFT code, with no zero-point terms. A learned potential proposed the structures, r²SCAN+rVV10 converged them, and any other method is a single point on those. This sort of step hasn't been checked against measurements. Where 17 of our saddles' energies from the gas were set against experiments, mostly for small molecules on silicon and metals, r²SCAN+rVV10 was off by 0.38 eV on average (70% of their mean size), and too low in 16. On the same structures the error was 0.30 eV (55%) in rev-vdW-DF2, 0.28 eV (51%) in RPBE. RPBE has no dispersion term, so can put a state that dispersion binds, as it does a large adsorbed molecule, far too high. The methods' agreement is therefore also counted without it."}], "members": [{"member": "AsH₃(g) + H* → AsH₂* + H₂(g)", "r²SCAN+rVV10": 2.04, "CCSD(T) on a cluster": 2.43, "HSE06-D3(BJ)": 2.09, "rev-vdW-DF2": 1.9, "RPBE": 1.97, "ωB97M-V": 2.47}, {"member": "BCl₃(g) + H* → BCl₂* + HCl(g)", "r²SCAN+rVV10": 1.45, "CCSD(T) on a cluster": 1.72, "HSE06-D3(BJ)": 1.45, "rev-vdW-DF2": 1.38, "RPBE": 1.75, "ωB97M-V": 1.74}, {"member": "BH₃(g) + H* → BH₂* + H₂(g)", "note": "No path was found."}, {"member": "GaCl₃(g) + H* → GaCl₂* + HCl(g)", "r²SCAN+rVV10": 1.19, "CCSD(T) on a cluster": 1.47, "HSE06-D3(BJ)": 1.2, "rev-vdW-DF2": 1.12, "RPBE": 1.26, "ωB97M-V": 1.49}, {"member": "GeCl₄(g) + H* → GeCl₃* + HCl(g)", "r²SCAN+rVV10": 1.64, "CCSD(T) on a cluster": 1.91, "HSE06-D3(BJ)": 1.64, "rev-vdW-DF2": 1.46, "RPBE": 2.03, "ωB97M-V": 1.84}, {"member": "GeH₄(g) + H* → GeH₃* + H₂(g)", "r²SCAN+rVV10": 2.08, "CCSD(T) on a cluster": 2.24, "HSE06-D3(BJ)": 2.16, "rev-vdW-DF2": 1.94, "RPBE": 1.99, "ωB97M-V": 2.27}, {"member": "Ge₂H₆(g) + H* → GeH₃* + GeH₄(g)", "note": "Its own record lists a doubt.", "r²SCAN+rVV10": 1.78, "CCSD(T) on a cluster": 1.96, "HSE06-D3(BJ)": 1.88, "rev-vdW-DF2": 1.66, "RPBE": 1.42, "ωB97M-V": 1.94}, {"member": "PH₃(g) + H* → PH₂* + H₂(g)", "r²SCAN+rVV10": 2.12, "CCSD(T) on a cluster": 2.57, "HSE06-D3(BJ)": 2.17, "rev-vdW-DF2": 2.04, "RPBE": 2.09, "ωB97M-V": 2.6}, {"member": "SiCl₄(g) + H* → SiCl₃* + HCl(g)", "note": "Its own record lists a doubt.", "r²SCAN+rVV10": 2.03, "CCSD(T) on a cluster": 2.24, "HSE06-D3(BJ)": 1.99, "rev-vdW-DF2": 1.85, "RPBE": 2.46, "ωB97M-V": 2.2}, {"member": "SiHCl₃(g) + H* → SiHCl₂* + HCl(g)", "r²SCAN+rVV10": 1.94, "CCSD(T) on a cluster": 2.18, "HSE06-D3(BJ)": 1.91, "rev-vdW-DF2": 1.8, "RPBE": 2.38, "ωB97M-V": 2.13}, {"member": "SiH₄(g) + H* → SiH₃* + H₂(g)", "r²SCAN+rVV10": 2.4, "CCSD(T) on a cluster": 2.63, "HSE06-D3(BJ)": 2.47, "rev-vdW-DF2": 2.29, "RPBE": 2.2, "ωB97M-V": 2.57}, {"member": "Si₂H₆(g) + H* → SiH₃* + SiH₄(g)", "r²SCAN+rVV10": 1.87, "CCSD(T) on a cluster": 2.03, "HSE06-D3(BJ)": 1.88, "rev-vdW-DF2": 1.76, "RPBE": 1.55, "ωB97M-V": 1.92}, {"member": "Si₂H₆(g) + H* → Si₂H₅* + H₂(g)", "r²SCAN+rVV10": 2.18, "CCSD(T) on a cluster": 2.4, "HSE06-D3(BJ)": 2.25, "rev-vdW-DF2": 2.08, "RPBE": 1.91, "ωB97M-V": 2.33}, {"member": "Si₃H₈(g) + H* → SiH₃* + Si₂H₆(g)", "r²SCAN+rVV10": 1.87, "CCSD(T) on a cluster": 2.02, "HSE06-D3(BJ)": 1.84, "rev-vdW-DF2": 1.75, "RPBE": 1.57, "ωB97M-V": 1.9}, {"member": "Si₃H₈(g) + H* → Si₂H₅* + SiH₄(g)", "r²SCAN+rVV10": 1.69, "CCSD(T) on a cluster": 1.77, "HSE06-D3(BJ)": 1.6, "rev-vdW-DF2": 1.55, "RPBE": 1.71, "ωB97M-V": 1.65}, {"member": "SnCl₄(g) + H* → SnCl₃* + HCl(g)", "note": "Its own record lists a doubt.", "r²SCAN+rVV10": 1.07, "HSE06-D3(BJ)": 1.07, "rev-vdW-DF2": 0.93, "RPBE": 1.43, "ωB97M-V": 1.34}, {"member": "SnH₄(g) + H* → SnH₃* + H₂(g)", "r²SCAN+rVV10": 2.04, "CCSD(T) on a cluster": 2.18, "HSE06-D3(BJ)": 2.12, "rev-vdW-DF2": 1.88, "RPBE": 1.88, "ωB97M-V": 2.3}], "agreement": {"margin": 0.03, "all methods but CCSD(T) on a cluster and RPBE": {"on_each_member's_sign": {"agree": 16, "disagree": 0}, "on_each_pair's_order": {"agree": 103, "disagree": 6, "too_close_to_tell": 11}}, "all methods": {"on_each_member's_sign": {"agree": 16, "disagree": 0}, "on_each_pair's_order": {"agree": 77, "disagree": 33, "too_close_to_tell": 10}}, "HSE06-D3(BJ) against r²SCAN+rVV10": {"on_each_member's_sign": {"agree": 16, "disagree": 0}, "on_each_pair's_order": {"agree": 110, "disagree": 2, "too_close_to_tell": 8}, "mean_difference": 0.0206, "mean_absolute_difference_as_percent_of_the_mean_size": 2.4, "mean_absolute_difference_in_changes_between_members_as_percent_of_their_mean_size": 15.3}, "rev-vdW-DF2 against r²SCAN+rVV10": {"on_each_member's_sign": {"agree": 16, "disagree": 0}, "on_each_pair's_order": {"agree": 116, "disagree": 0, "too_close_to_tell": 4}, "mean_difference": -0.125, "mean_absolute_difference_as_percent_of_the_mean_size": 6.8, "mean_absolute_difference_in_changes_between_members_as_percent_of_their_mean_size": 9.8}, "ωB97M-V against r²SCAN+rVV10": {"on_each_member's_sign": {"agree": 16, "disagree": 0}, "on_each_pair's_order": {"agree": 106, "disagree": 6, "too_close_to_tell": 8}, "mean_difference": 0.206, "mean_absolute_difference_as_percent_of_the_mean_size": 11.5, "mean_absolute_difference_in_changes_between_members_as_percent_of_their_mean_size": 37.8}, "RPBE against r²SCAN+rVV10": {"on_each_member's_sign": {"agree": 16, "disagree": 0}, "on_each_pair's_order": {"agree": 84, "disagree": 29, "too_close_to_tell": 7}, "mean_difference": 0.0131, "mean_absolute_difference_as_percent_of_the_mean_size": 13.0, "mean_absolute_difference_in_changes_between_members_as_percent_of_their_mean_size": 82.6}, "CCSD(T) on a cluster against r²SCAN+rVV10": {"on_each_member's_sign": {"agree": 15, "disagree": 0}, "on_each_pair's_order": {"agree": 95, "disagree": 3, "too_close_to_tell": 7}, "mean_difference": 0.229, "mean_absolute_difference_as_percent_of_the_mean_size": 12.1, "mean_absolute_difference_in_changes_between_members_as_percent_of_their_mean_size": 31.2}}}, {"quantity": "the largest rise on the whole way from the reactants to the products, any desorption included, in eV", "methods_and_checks": [{"for": ["AsH₃(g) + H* → AsH₂* + H₂(g)", "BCl₃(g) + H* → BCl₂* + HCl(g)", "GaCl₃(g) + H* → GaCl₂* + HCl(g)", "GeCl₄(g) + H* → GeCl₃* + HCl(g)", "GeH₄(g) + H* → GeH₃* + H₂(g)", "Ge₂H₆(g) + H* → GeH₃* + GeH₄(g)", "PH₃(g) + H* → PH₂* + H₂(g)", "SiCl₄(g) + H* → SiCl₃* + HCl(g)", "SiHCl₃(g) + H* → SiHCl₂* + HCl(g)", "SiH₄(g) + H* → SiH₃* + H₂(g)", "Si₂H₆(g) + H* → SiH₃* + SiH₄(g)", "Si₂H₆(g) + H* → Si₂H₅* + H₂(g)", "Si₃H₈(g) + H* → SiH₃* + Si₂H₆(g)", "Si₃H₈(g) + H* → Si₂H₅* + SiH₄(g)", "SnH₄(g) + H* → SnH₃* + H₂(g)"], "about": "Plane-wave PAW DFT on slabs in the DFT code, with no zero-point terms. A learned potential proposed the structures, r²SCAN+rVV10 converged them, and any other method is a single point on those. This sort of step hasn't been checked against measurements. Where 17 of our saddles' energies from the gas were set against experiments, mostly for small molecules on silicon and metals, r²SCAN+rVV10 was off by 0.38 eV on average (70% of their mean size), and too low in 16. On the same structures the error was 0.30 eV (55%) in rev-vdW-DF2, 0.28 eV (51%) in RPBE. RPBE has no dispersion term, so can put a state that dispersion binds, as it does a large adsorbed molecule, far too high. The methods' agreement is therefore also counted without it. A value “on a cluster” is a hybrid's on the slab, corrected to the named method on a cluster that is cut from it, and so isn't independent of that hybrid's."}, {"for": ["BH₃(g) + H* → BH₂* + H₂(g)", "SnCl₄(g) + H* → SnCl₃* + HCl(g)"], "about": "Plane-wave PAW DFT on slabs in the DFT code, with no zero-point terms. A learned potential proposed the structures, r²SCAN+rVV10 converged them, and any other method is a single point on those. This sort of step hasn't been checked against measurements. Where 17 of our saddles' energies from the gas were set against experiments, mostly for small molecules on silicon and metals, r²SCAN+rVV10 was off by 0.38 eV on average (70% of their mean size), and too low in 16. On the same structures the error was 0.30 eV (55%) in rev-vdW-DF2, 0.28 eV (51%) in RPBE. RPBE has no dispersion term, so can put a state that dispersion binds, as it does a large adsorbed molecule, far too high. The methods' agreement is therefore also counted without it."}], "members": [{"member": "AsH₃(g) + H* → AsH₂* + H₂(g)", "r²SCAN+rVV10": 2.04, "CCSD(T) on a cluster": 2.43, "HSE06-D3(BJ)": 2.09, "rev-vdW-DF2": 1.9, "RPBE": 2.18, "ωB97M-V": 2.47}, {"member": "BCl₃(g) + H* → BCl₂* + HCl(g)", "r²SCAN+rVV10": 1.45, "CCSD(T) on a cluster": 1.72, "HSE06-D3(BJ)": 1.45, "rev-vdW-DF2": 1.38, "RPBE": 1.95, "ωB97M-V": 1.74}, {"member": "BH₃(g) + H* → BH₂* + H₂(g)", "note": "No path was found."}, {"member": "GaCl₃(g) + H* → GaCl₂* + HCl(g)", "r²SCAN+rVV10": 1.19, "CCSD(T) on a cluster": 1.47, "HSE06-D3(BJ)": 1.2, "rev-vdW-DF2": 1.12, "RPBE": 1.39, "ωB97M-V": 1.49}, {"member": "GeCl₄(g) + H* → GeCl₃* + HCl(g)", "r²SCAN+rVV10": 1.64, "CCSD(T) on a cluster": 1.91, "HSE06-D3(BJ)": 1.64, "rev-vdW-DF2": 1.46, "RPBE": 2.36, "ωB97M-V": 1.84}, {"member": "GeH₄(g) + H* → GeH₃* + H₂(g)", "r²SCAN+rVV10": 2.08, "CCSD(T) on a cluster": 2.24, "HSE06-D3(BJ)": 2.16, "rev-vdW-DF2": 1.94, "RPBE": 2.17, "ωB97M-V": 2.27}, {"member": "Ge₂H₆(g) + H* → GeH₃* + GeH₄(g)", "note": "Its own record lists a doubt.", "r²SCAN+rVV10": 1.78, "CCSD(T) on a cluster": 1.96, "HSE06-D3(BJ)": 1.88, "rev-vdW-DF2": 1.66, "RPBE": 1.8, "ωB97M-V": 1.94}, {"member": "PH₃(g) + H* → PH₂* + H₂(g)", "r²SCAN+rVV10": 2.12, "CCSD(T) on a cluster": 2.57, "HSE06-D3(BJ)": 2.17, "rev-vdW-DF2": 2.04, "RPBE": 2.3, "ωB97M-V": 2.6}, {"member": "SiCl₄(g) + H* → SiCl₃* + HCl(g)", "note": "Its own record lists a doubt.", "r²SCAN+rVV10": 2.03, "CCSD(T) on a cluster": 2.24, "HSE06-D3(BJ)": 1.99, "rev-vdW-DF2": 1.85, "RPBE": 2.72, "ωB97M-V": 2.2}, {"member": "SiHCl₃(g) + H* → SiHCl₂* + HCl(g)", "r²SCAN+rVV10": 1.94, "CCSD(T) on a cluster": 2.18, "HSE06-D3(BJ)": 1.91, "rev-vdW-DF2": 1.8, "RPBE": 2.62, "ωB97M-V": 2.13}, {"member": "SiH₄(g) + H* → SiH₃* + H₂(g)", "r²SCAN+rVV10": 2.4, "CCSD(T) on a cluster": 2.63, "HSE06-D3(BJ)": 2.47, "rev-vdW-DF2": 2.29, "RPBE": 2.38, "ωB97M-V": 2.57}, {"member": "Si₂H₆(g) + H* → SiH₃* + SiH₄(g)", "r²SCAN+rVV10": 1.87, "CCSD(T) on a cluster": 2.03, "HSE06-D3(BJ)": 1.88, "rev-vdW-DF2": 1.76, "RPBE": 1.94, "ωB97M-V": 1.92}, {"member": "Si₂H₆(g) + H* → Si₂H₅* + H₂(g)", "r²SCAN+rVV10": 2.18, "CCSD(T) on a cluster": 2.4, "HSE06-D3(BJ)": 2.25, "rev-vdW-DF2": 2.08, "RPBE": 2.3, "ωB97M-V": 2.33}, {"member": "Si₃H₈(g) + H* → SiH₃* + Si₂H₆(g)", "r²SCAN+rVV10": 1.87, "CCSD(T) on a cluster": 2.02, "HSE06-D3(BJ)": 1.84, "rev-vdW-DF2": 1.75, "RPBE": 2.01, "ωB97M-V": 1.9}, {"member": "Si₃H₈(g) + H* → Si₂H₅* + SiH₄(g)", "r²SCAN+rVV10": 1.69, "CCSD(T) on a cluster": 1.77, "HSE06-D3(BJ)": 1.6, "rev-vdW-DF2": 1.55, "RPBE": 2.14, "ωB97M-V": 1.65}, {"member": "SnCl₄(g) + H* → SnCl₃* + HCl(g)", "note": "Its own record lists a doubt.", "r²SCAN+rVV10": 1.07, "HSE06-D3(BJ)": 1.07, "rev-vdW-DF2": 0.93, "RPBE": 1.82, "ωB97M-V": 1.34}, {"member": "SnH₄(g) + H* → SnH₃* + H₂(g)", "r²SCAN+rVV10": 2.04, "CCSD(T) on a cluster": 2.18, "HSE06-D3(BJ)": 2.12, "rev-vdW-DF2": 1.88, "RPBE": 2.1, "ωB97M-V": 2.3}], "agreement": {"margin": 0.03, "all methods but CCSD(T) on a cluster and RPBE": {"on_each_member's_sign": {"agree": 16, "disagree": 0}, "on_each_pair's_order": {"agree": 103, "disagree": 6, "too_close_to_tell": 11}}, "all methods": {"on_each_member's_sign": {"agree": 16, "disagree": 0}, "on_each_pair's_order": {"agree": 75, "disagree": 33, "too_close_to_tell": 12}}, "HSE06-D3(BJ) against r²SCAN+rVV10": {"on_each_member's_sign": {"agree": 16, "disagree": 0}, "on_each_pair's_order": {"agree": 110, "disagree": 2, "too_close_to_tell": 8}, "mean_difference": 0.0206, "mean_absolute_difference_as_percent_of_the_mean_size": 2.4, "mean_absolute_difference_in_changes_between_members_as_percent_of_their_mean_size": 15.3}, "rev-vdW-DF2 against r²SCAN+rVV10": {"on_each_member's_sign": {"agree": 16, "disagree": 0}, "on_each_pair's_order": {"agree": 116, "disagree": 0, "too_close_to_tell": 4}, "mean_difference": -0.125, "mean_absolute_difference_as_percent_of_the_mean_size": 6.8, "mean_absolute_difference_in_changes_between_members_as_percent_of_their_mean_size": 9.8}, "ωB97M-V against r²SCAN+rVV10": {"on_each_member's_sign": {"agree": 16, "disagree": 0}, "on_each_pair's_order": {"agree": 106, "disagree": 6, "too_close_to_tell": 8}, "mean_difference": 0.206, "mean_absolute_difference_as_percent_of_the_mean_size": 11.5, "mean_absolute_difference_in_changes_between_members_as_percent_of_their_mean_size": 37.8}, "RPBE against r²SCAN+rVV10": {"on_each_member's_sign": {"agree": 16, "disagree": 0}, "on_each_pair's_order": {"agree": 85, "disagree": 25, "too_close_to_tell": 10}, "mean_difference": 0.299, "mean_absolute_difference_as_percent_of_the_mean_size": 16.4, "mean_absolute_difference_in_changes_between_members_as_percent_of_their_mean_size": 78.0}, "CCSD(T) on a cluster against r²SCAN+rVV10": {"on_each_member's_sign": {"agree": 15, "disagree": 0}, "on_each_pair's_order": {"agree": 95, "disagree": 3, "too_close_to_tell": 7}, "mean_difference": 0.229, "mean_absolute_difference_as_percent_of_the_mean_size": 12.1, "mean_absolute_difference_in_changes_between_members_as_percent_of_their_mean_size": 31.2}}}, {"quantity": "the saddle's energy from the gas, in eV", "methods_and_checks": [{"for": ["AsH₃(g) + H* → AsH₂* + H₂(g)", "BCl₃(g) + H* → BCl₂* + HCl(g)", "GaCl₃(g) + H* → GaCl₂* + HCl(g)", "GeCl₄(g) + H* → GeCl₃* + HCl(g)", "GeH₄(g) + H* → GeH₃* + H₂(g)", "Ge₂H₆(g) + H* → GeH₃* + GeH₄(g)", "PH₃(g) + H* → PH₂* + H₂(g)", "SiCl₄(g) + H* → SiCl₃* + HCl(g)", "SiHCl₃(g) + H* → SiHCl₂* + HCl(g)", "SiH₄(g) + H* → SiH₃* + H₂(g)", "Si₂H₆(g) + H* → SiH₃* + SiH₄(g)", "Si₂H₆(g) + H* → Si₂H₅* + H₂(g)", "Si₃H₈(g) + H* → SiH₃* + Si₂H₆(g)", "Si₃H₈(g) + H* → Si₂H₅* + SiH₄(g)", "SnH₄(g) + H* → SnH₃* + H₂(g)"], "about": "Plane-wave PAW DFT on slabs in the DFT code, with no zero-point terms. A learned potential proposed the structures, r²SCAN+rVV10 converged them, and any other method is a single point on those. This sort of step hasn't been checked against measurements. Where 17 of our saddles' energies from the gas were set against experiments, mostly for small molecules on silicon and metals, r²SCAN+rVV10 was off by 0.38 eV on average (70% of their mean size), and too low in 16. On the same structures the error was 0.30 eV (55%) in rev-vdW-DF2, 0.28 eV (51%) in RPBE. RPBE has no dispersion term, so can put a state that dispersion binds, as it does a large adsorbed molecule, far too high. The methods' agreement is therefore also counted without it. A value “on a cluster” is a hybrid's on the slab, corrected to the named method on a cluster that is cut from it, and so isn't independent of that hybrid's."}, {"for": ["BH₃(g) + H* → BH₂* + H₂(g)", "SnCl₄(g) + H* → SnCl₃* + HCl(g)"], "about": "Plane-wave PAW DFT on slabs in the DFT code, with no zero-point terms. A learned potential proposed the structures, r²SCAN+rVV10 converged them, and any other method is a single point on those. This sort of step hasn't been checked against measurements. Where 17 of our saddles' energies from the gas were set against experiments, mostly for small molecules on silicon and metals, r²SCAN+rVV10 was off by 0.38 eV on average (70% of their mean size), and too low in 16. On the same structures the error was 0.30 eV (55%) in rev-vdW-DF2, 0.28 eV (51%) in RPBE. RPBE has no dispersion term, so can put a state that dispersion binds, as it does a large adsorbed molecule, far too high. The methods' agreement is therefore also counted without it."}], "members": [{"member": "AsH₃(g) + H* → AsH₂* + H₂(g)", "r²SCAN+rVV10": 1.84, "CCSD(T) on a cluster": 2.16, "HSE06-D3(BJ)": 1.76, "rev-vdW-DF2": 1.7, "RPBE": 2.18, "ωB97M-V": 2.19}, {"member": "BCl₃(g) + H* → BCl₂* + HCl(g)", "r²SCAN+rVV10": 1.19, "CCSD(T) on a cluster": 1.4, "HSE06-D3(BJ)": 1.1, "rev-vdW-DF2": 1.12, "RPBE": 1.95, "ωB97M-V": 1.42}, {"member": "BH₃(g) + H* → BH₂* + H₂(g)", "note": "No path was found."}, {"member": "GaCl₃(g) + H* → GaCl₂* + HCl(g)", "r²SCAN+rVV10": 0.53, "CCSD(T) on a cluster": 0.82, "HSE06-D3(BJ)": 0.4, "rev-vdW-DF2": 0.52, "RPBE": 1.39, "ωB97M-V": 0.82}, {"member": "GeCl₄(g) + H* → GeCl₃* + HCl(g)", "r²SCAN+rVV10": 1.32, "CCSD(T) on a cluster": 1.5, "HSE06-D3(BJ)": 1.16, "rev-vdW-DF2": 1.14, "RPBE": 2.36, "ωB97M-V": 1.42}, {"member": "GeH₄(g) + H* → GeH₃* + H₂(g)", "r²SCAN+rVV10": 1.89, "CCSD(T) on a cluster": 1.98, "HSE06-D3(BJ)": 1.86, "rev-vdW-DF2": 1.74, "RPBE": 2.17, "ωB97M-V": 2.0}, {"member": "Ge₂H₆(g) + H* → GeH₃* + GeH₄(g)", "note": "Its own record lists a doubt.", "r²SCAN+rVV10": 1.44, "CCSD(T) on a cluster": 1.49, "HSE06-D3(BJ)": 1.34, "rev-vdW-DF2": 1.32, "RPBE": 1.8, "ωB97M-V": 1.45}, {"member": "PH₃(g) + H* → PH₂* + H₂(g)", "r²SCAN+rVV10": 1.92, "CCSD(T) on a cluster": 2.29, "HSE06-D3(BJ)": 1.86, "rev-vdW-DF2": 1.84, "RPBE": 2.3, "ωB97M-V": 2.31}, {"member": "SiCl₄(g) + H* → SiCl₃* + HCl(g)", "note": "Its own record lists a doubt.", "r²SCAN+rVV10": 1.73, "CCSD(T) on a cluster": 1.87, "HSE06-D3(BJ)": 1.54, "rev-vdW-DF2": 1.55, "RPBE": 2.72, "ωB97M-V": 1.81}, {"member": "SiHCl₃(g) + H* → SiHCl₂* + HCl(g)", "r²SCAN+rVV10": 1.64, "CCSD(T) on a cluster": 1.8, "HSE06-D3(BJ)": 1.46, "rev-vdW-DF2": 1.5, "RPBE": 2.62, "ωB97M-V": 1.75}, {"member": "SiH₄(g) + H* → SiH₃* + H₂(g)", "r²SCAN+rVV10": 2.21, "CCSD(T) on a cluster": 2.37, "HSE06-D3(BJ)": 2.17, "rev-vdW-DF2": 2.09, "RPBE": 2.38, "ωB97M-V": 2.31}, {"member": "Si₂H₆(g) + H* → SiH₃* + SiH₄(g)", "r²SCAN+rVV10": 1.53, "CCSD(T) on a cluster": 1.55, "HSE06-D3(BJ)": 1.35, "rev-vdW-DF2": 1.41, "RPBE": 1.94, "ωB97M-V": 1.43}, {"member": "Si₂H₆(g) + H* → Si₂H₅* + H₂(g)", "r²SCAN+rVV10": 1.84, "CCSD(T) on a cluster": 1.92, "HSE06-D3(BJ)": 1.72, "rev-vdW-DF2": 1.73, "RPBE": 2.3, "ωB97M-V": 1.84}, {"member": "Si₃H₈(g) + H* → SiH₃* + Si₂H₆(g)", "r²SCAN+rVV10": 1.44, "CCSD(T) on a cluster": 1.43, "HSE06-D3(BJ)": 1.18, "rev-vdW-DF2": 1.3, "RPBE": 2.01, "ωB97M-V": 1.29}, {"member": "Si₃H₈(g) + H* → Si₂H₅* + SiH₄(g)", "r²SCAN+rVV10": 1.27, "CCSD(T) on a cluster": 1.18, "HSE06-D3(BJ)": 0.94, "rev-vdW-DF2": 1.1, "RPBE": 2.14, "ωB97M-V": 1.05}, {"member": "SnCl₄(g) + H* → SnCl₃* + HCl(g)", "note": "Its own record lists a doubt.", "r²SCAN+rVV10": 0.7, "HSE06-D3(BJ)": 0.51, "rev-vdW-DF2": 0.56, "RPBE": 1.82, "ωB97M-V": 0.86}, {"member": "SnH₄(g) + H* → SnH₃* + H₂(g)", "r²SCAN+rVV10": 1.81, "CCSD(T) on a cluster": 1.87, "HSE06-D3(BJ)": 1.75, "rev-vdW-DF2": 1.66, "RPBE": 2.1, "ωB97M-V": 1.98}], "agreement": {"margin": 0.03, "all methods but CCSD(T) on a cluster and RPBE": {"on_each_member's_sign": {"agree": 16, "disagree": 0}, "on_each_pair's_order": {"agree": 101, "disagree": 5, "too_close_to_tell": 14}}, "all methods": {"on_each_member's_sign": {"agree": 16, "disagree": 0}, "on_each_pair's_order": {"agree": 76, "disagree": 33, "too_close_to_tell": 11}}, "HSE06-D3(BJ) against r²SCAN+rVV10": {"on_each_member's_sign": {"agree": 16, "disagree": 0}, "on_each_pair's_order": {"agree": 112, "disagree": 1, "too_close_to_tell": 7}, "mean_difference": -0.137, "mean_absolute_difference_as_percent_of_the_mean_size": 9.1, "mean_absolute_difference_in_changes_between_members_as_percent_of_their_mean_size": 18.7}, "rev-vdW-DF2 against r²SCAN+rVV10": {"on_each_member's_sign": {"agree": 16, "disagree": 0}, "on_each_pair's_order": {"agree": 112, "disagree": 0, "too_close_to_tell": 8}, "mean_difference": -0.126, "mean_absolute_difference_as_percent_of_the_mean_size": 8.3, "mean_absolute_difference_in_changes_between_members_as_percent_of_their_mean_size": 9.4}, "ωB97M-V against r²SCAN+rVV10": {"on_each_member's_sign": {"agree": 16, "disagree": 0}, "on_each_pair's_order": {"agree": 102, "disagree": 4, "too_close_to_tell": 14}, "mean_difference": 0.102, "mean_absolute_difference_as_percent_of_the_mean_size": 10.6, "mean_absolute_difference_in_changes_between_members_as_percent_of_their_mean_size": 39.0}, "RPBE against r²SCAN+rVV10": {"on_each_member's_sign": {"agree": 16, "disagree": 0}, "on_each_pair's_order": {"agree": 82, "disagree": 27, "too_close_to_tell": 11}, "mean_difference": 0.617, "mean_absolute_difference_as_percent_of_the_mean_size": 40.7, "mean_absolute_difference_in_changes_between_members_as_percent_of_their_mean_size": 74.1}, "CCSD(T) on a cluster against r²SCAN+rVV10": {"on_each_member's_sign": {"agree": 15, "disagree": 0}, "on_each_pair's_order": {"agree": 94, "disagree": 3, "too_close_to_tell": 8}, "mean_difference": 0.135, "mean_absolute_difference_as_percent_of_the_mean_size": 9.4, "mean_absolute_difference_in_changes_between_members_as_percent_of_their_mean_size": 33.2}}}, {"quantity": "the adsorption energy, in eV", "methods_and_checks": [{"for": ["AsH₃(g) + H* → AsH₂* + H₂(g)", "BCl₃(g) + H* → BCl₂* + HCl(g)", "GaCl₃(g) + H* → GaCl₂* + HCl(g)", "GeCl₄(g) + H* → GeCl₃* + HCl(g)", "GeH₄(g) + H* → GeH₃* + H₂(g)", "Ge₂H₆(g) + H* → GeH₃* + GeH₄(g)", "PH₃(g) + H* → PH₂* + H₂(g)", "SiCl₄(g) + H* → SiCl₃* + HCl(g)", "SiHCl₃(g) + H* → SiHCl₂* + HCl(g)", "SiH₄(g) + H* → SiH₃* + H₂(g)", "Si₂H₆(g) + H* → SiH₃* + SiH₄(g)", "Si₂H₆(g) + H* → Si₂H₅* + H₂(g)", "Si₃H₈(g) + H* → SiH₃* + Si₂H₆(g)", "Si₃H₈(g) + H* → Si₂H₅* + SiH₄(g)", "SnH₄(g) + H* → SnH₃* + H₂(g)"], "about": "Plane-wave PAW DFT on slabs in the DFT code, with no zero-point terms. A learned potential proposed the structures, r²SCAN+rVV10 converged them, and any other method is a single point on those. This sort of step hasn't been checked against measurements. Where 17 of our saddles' energies from the gas were set against experiments, mostly for small molecules on silicon and metals, r²SCAN+rVV10 was off by 0.38 eV on average (70% of their mean size), and too low in 16. On the same structures the error was 0.30 eV (55%) in rev-vdW-DF2, 0.28 eV (51%) in RPBE. RPBE has no dispersion term, so can put a state that dispersion binds, as it does a large adsorbed molecule, far too high. The methods' agreement is therefore also counted without it. A value “on a cluster” is a hybrid's on the slab, corrected to the named method on a cluster that is cut from it, and so isn't independent of that hybrid's."}, {"for": ["SnCl₄(g) + H* → SnCl₃* + HCl(g)"], "about": "Plane-wave PAW DFT on slabs in the DFT code, with no zero-point terms. A learned potential proposed the structures, r²SCAN+rVV10 converged them, and any other method is a single point on those. This sort of step hasn't been checked against measurements. Where 17 of our saddles' energies from the gas were set against experiments, mostly for small molecules on silicon and metals, r²SCAN+rVV10 was off by 0.38 eV on average (70% of their mean size), and too low in 16. On the same structures the error was 0.30 eV (55%) in rev-vdW-DF2, 0.28 eV (51%) in RPBE. RPBE has no dispersion term, so can put a state that dispersion binds, as it does a large adsorbed molecule, far too high. The methods' agreement is therefore also counted without it."}], "members": [{"member": "AsH₃(g) + H* → AsH₂* + H₂(g)", "r²SCAN+rVV10": -0.2, "CCSD(T) on a cluster": -0.27, "HSE06-D3(BJ)": -0.34, "rev-vdW-DF2": -0.2, "RPBE": 0.2, "ωB97M-V": -0.28}, {"member": "BCl₃(g) + H* → BCl₂* + HCl(g)", "r²SCAN+rVV10": -0.26, "CCSD(T) on a cluster": -0.31, "HSE06-D3(BJ)": -0.36, "rev-vdW-DF2": -0.26, "RPBE": 0.2, "ωB97M-V": -0.32}, {"member": "GaCl₃(g) + H* → GaCl₂* + HCl(g)", "r²SCAN+rVV10": -0.66, "CCSD(T) on a cluster": -0.66, "HSE06-D3(BJ)": -0.8, "rev-vdW-DF2": -0.6, "RPBE": 0.13, "ωB97M-V": -0.66}, {"member": "GeCl₄(g) + H* → GeCl₃* + HCl(g)", "r²SCAN+rVV10": -0.32, "CCSD(T) on a cluster": -0.41, "HSE06-D3(BJ)": -0.48, "rev-vdW-DF2": -0.32, "RPBE": 0.33, "ωB97M-V": -0.42}, {"member": "GeH₄(g) + H* → GeH₃* + H₂(g)", "r²SCAN+rVV10": -0.19, "CCSD(T) on a cluster": -0.26, "HSE06-D3(BJ)": -0.3, "rev-vdW-DF2": -0.19, "RPBE": 0.18, "ωB97M-V": -0.27}, {"member": "Ge₂H₆(g) + H* → GeH₃* + GeH₄(g)", "note": "Its own record lists a doubt.", "r²SCAN+rVV10": -0.35, "CCSD(T) on a cluster": -0.47, "HSE06-D3(BJ)": -0.54, "rev-vdW-DF2": -0.34, "RPBE": 0.38, "ωB97M-V": -0.49}, {"member": "PH₃(g) + H* → PH₂* + H₂(g)", "r²SCAN+rVV10": -0.2, "CCSD(T) on a cluster": -0.28, "HSE06-D3(BJ)": -0.31, "rev-vdW-DF2": -0.21, "RPBE": 0.21, "ωB97M-V": -0.29}, {"member": "SiCl₄(g) + H* → SiCl₃* + HCl(g)", "note": "Its own record lists a doubt.", "r²SCAN+rVV10": -0.29, "CCSD(T) on a cluster": -0.37, "HSE06-D3(BJ)": -0.45, "rev-vdW-DF2": -0.3, "RPBE": 0.26, "ωB97M-V": -0.38}, {"member": "SiHCl₃(g) + H* → SiHCl₂* + HCl(g)", "r²SCAN+rVV10": -0.3, "CCSD(T) on a cluster": -0.37, "HSE06-D3(BJ)": -0.46, "rev-vdW-DF2": -0.3, "RPBE": 0.24, "ωB97M-V": -0.38}, {"member": "SiH₄(g) + H* → SiH₃* + H₂(g)", "r²SCAN+rVV10": -0.19, "CCSD(T) on a cluster": -0.26, "HSE06-D3(BJ)": -0.3, "rev-vdW-DF2": -0.2, "RPBE": 0.18, "ωB97M-V": -0.27}, {"member": "Si₂H₆(g) + H* → SiH₃* + SiH₄(g)", "r²SCAN+rVV10": -0.34, "CCSD(T) on a cluster": -0.47, "HSE06-D3(BJ)": -0.53, "rev-vdW-DF2": -0.35, "RPBE": 0.39, "ωB97M-V": -0.49}, {"member": "Si₂H₆(g) + H* → Si₂H₅* + H₂(g)", "r²SCAN+rVV10": -0.34, "CCSD(T) on a cluster": -0.47, "HSE06-D3(BJ)": -0.53, "rev-vdW-DF2": -0.35, "RPBE": 0.39, "ωB97M-V": -0.49}, {"member": "Si₃H₈(g) + H* → SiH₃* + Si₂H₆(g)", "r²SCAN+rVV10": -0.43, "CCSD(T) on a cluster": -0.58, "HSE06-D3(BJ)": -0.66, "rev-vdW-DF2": -0.45, "RPBE": 0.44, "ωB97M-V": -0.61}, {"member": "Si₃H₈(g) + H* → Si₂H₅* + SiH₄(g)", "r²SCAN+rVV10": -0.42, "CCSD(T) on a cluster": -0.59, "HSE06-D3(BJ)": -0.66, "rev-vdW-DF2": -0.45, "RPBE": 0.43, "ωB97M-V": -0.61}, {"member": "SnCl₄(g) + H* → SnCl₃* + HCl(g)", "note": "Its own record lists a doubt.", "r²SCAN+rVV10": -0.38, "HSE06-D3(BJ)": -0.56, "rev-vdW-DF2": -0.36, "RPBE": 0.39, "ωB97M-V": -0.49}, {"member": "SnH₄(g) + H* → SnH₃* + H₂(g)", "r²SCAN+rVV10": -0.22, "CCSD(T) on a cluster": -0.32, "HSE06-D3(BJ)": -0.37, "rev-vdW-DF2": -0.22, "RPBE": 0.22, "ωB97M-V": -0.32}], "agreement": {"margin": 0.03, "all methods but CCSD(T) on a cluster and RPBE": {"on_each_member's_sign": {"agree": 16, "disagree": 0}, "on_each_pair's_order": {"agree": 93, "disagree": 0, "too_close_to_tell": 27}}, "all methods": {"on_each_member's_sign": {"agree": 0, "disagree": 16}, "on_each_pair's_order": {"agree": 15, "disagree": 82, "too_close_to_tell": 23}}, "HSE06-D3(BJ) against r²SCAN+rVV10": {"on_each_member's_sign": {"agree": 16, "disagree": 0}, "on_each_pair's_order": {"agree": 94, "disagree": 0, "too_close_to_tell": 26}, "mean_difference": -0.16, "mean_absolute_difference_as_percent_of_the_mean_size": 50.3, "mean_absolute_difference_in_changes_between_members_as_percent_of_their_mean_size": 37.2}, "rev-vdW-DF2 against r²SCAN+rVV10": {"on_each_member's_sign": {"agree": 16, "disagree": 0}, "on_each_pair's_order": {"agree": 96, "disagree": 0, "too_close_to_tell": 24}, "mean_difference": -0.000625, "mean_absolute_difference_as_percent_of_the_mean_size": 3.7, "mean_absolute_difference_in_changes_between_members_as_percent_of_their_mean_size": 14.9}, "ωB97M-V against r²SCAN+rVV10": {"on_each_member's_sign": {"agree": 16, "disagree": 0}, "on_each_pair's_order": {"agree": 94, "disagree": 0, "too_close_to_tell": 26}, "mean_difference": -0.105, "mean_absolute_difference_as_percent_of_the_mean_size": 33.0, "mean_absolute_difference_in_changes_between_members_as_percent_of_their_mean_size": 40.9}, "RPBE against r²SCAN+rVV10": {"on_each_member's_sign": {"agree": 0, "disagree": 16}, "on_each_pair's_order": {"agree": 15, "disagree": 74, "too_close_to_tell": 31}, "mean_difference": 0.604, "mean_absolute_difference_as_percent_of_the_mean_size": 189.8, "mean_absolute_difference_in_changes_between_members_as_percent_of_their_mean_size": 161.4}, "CCSD(T) on a cluster against r²SCAN+rVV10": {"on_each_member's_sign": {"agree": 15, "disagree": 0}, "on_each_pair's_order": {"agree": 82, "disagree": 0, "too_close_to_tell": 23}, "mean_difference": -0.092, "mean_absolute_difference_as_percent_of_the_mean_size": 29.3, "mean_absolute_difference_in_changes_between_members_as_percent_of_their_mean_size": 36.5}}}, {"quantity": "the reaction energy, in eV", "methods_and_checks": [{"for": ["AsH₃(g) + H* → AsH₂* + H₂(g)", "BCl₃(g) + H* → BCl₂* + HCl(g)", "GaCl₃(g) + H* → GaCl₂* + HCl(g)", "GeCl₄(g) + H* → GeCl₃* + HCl(g)", "GeH₄(g) + H* → GeH₃* + H₂(g)", "Ge₂H₆(g) + H* → GeH₃* + GeH₄(g)", "PH₃(g) + H* → PH₂* + H₂(g)", "SiCl₄(g) + H* → SiCl₃* + HCl(g)", "SiHCl₃(g) + H* → SiHCl₂* + HCl(g)", "SiH₄(g) + H* → SiH₃* + H₂(g)", "Si₂H₆(g) + H* → SiH₃* + SiH₄(g)", "Si₂H₆(g) + H* → Si₂H₅* + H₂(g)", "Si₃H₈(g) + H* → SiH₃* + Si₂H₆(g)", "Si₃H₈(g) + H* → Si₂H₅* + SiH₄(g)", "SnH₄(g) + H* → SnH₃* + H₂(g)"], "about": "Plane-wave PAW DFT on slabs in the DFT code, with no zero-point terms. A learned potential proposed the structures, r²SCAN+rVV10 converged them, and any other method is a single point on those. This sort of step hasn't been checked against measurements. Where 17 of our saddles' energies from the gas were set against experiments, mostly for small molecules on silicon and metals, r²SCAN+rVV10 was off by 0.38 eV on average (70% of their mean size), and too low in 16. On the same structures the error was 0.30 eV (55%) in rev-vdW-DF2, 0.28 eV (51%) in RPBE. RPBE has no dispersion term, so can put a state that dispersion binds, as it does a large adsorbed molecule, far too high. The methods' agreement is therefore also counted without it. A value “on a cluster” is a hybrid's on the slab, corrected to the named method on a cluster that is cut from it, and so isn't independent of that hybrid's."}, {"for": ["BH₃(g) + H* → BH₂* + H₂(g)", "SnCl₄(g) + H* → SnCl₃* + HCl(g)"], "about": "Plane-wave PAW DFT on slabs in the DFT code, with no zero-point terms. A learned potential proposed the structures, r²SCAN+rVV10 converged them, and any other method is a single point on those. This sort of step hasn't been checked against measurements. Where 17 of our saddles' energies from the gas were set against experiments, mostly for small molecules on silicon and metals, r²SCAN+rVV10 was off by 0.38 eV on average (70% of their mean size), and too low in 16. On the same structures the error was 0.30 eV (55%) in rev-vdW-DF2, 0.28 eV (51%) in RPBE. RPBE has no dispersion term, so can put a state that dispersion binds, as it does a large adsorbed molecule, far too high. The methods' agreement is therefore also counted without it."}], "members": [{"member": "AsH₃(g) + H* → AsH₂* + H₂(g)", "r²SCAN+rVV10": -0.41, "CCSD(T) on a cluster": -0.39, "HSE06-D3(BJ)": -0.52, "rev-vdW-DF2": -0.44, "RPBE": -0.17, "ωB97M-V": -0.36}, {"member": "BCl₃(g) + H* → BCl₂* + HCl(g)", "r²SCAN+rVV10": 0.59, "CCSD(T) on a cluster": 0.49, "HSE06-D3(BJ)": 0.43, "rev-vdW-DF2": 0.53, "RPBE": 0.83, "ωB97M-V": 0.55}, {"member": "BH₃(g) + H* → BH₂* + H₂(g)", "note": "Its own record lists a doubt.", "r²SCAN+rVV10": -0.14, "HSE06-D3(BJ)": -0.16, "rev-vdW-DF2": -0.24, "RPBE": 0.03, "ωB97M-V": 0.1}, {"member": "GaCl₃(g) + H* → GaCl₂* + HCl(g)", "r²SCAN+rVV10": 0.21, "CCSD(T) on a cluster": 0.16, "HSE06-D3(BJ)": -0.01, "rev-vdW-DF2": 0.1, "RPBE": 0.42, "ωB97M-V": 0.18}, {"member": "GeCl₄(g) + H* → GeCl₃* + HCl(g)", "r²SCAN+rVV10": -0.25, "CCSD(T) on a cluster": -0.35, "HSE06-D3(BJ)": -0.52, "rev-vdW-DF2": -0.36, "RPBE": 0.21, "ωB97M-V": -0.33}, {"member": "GeH₄(g) + H* → GeH₃* + H₂(g)", "r²SCAN+rVV10": -0.3, "CCSD(T) on a cluster": -0.29, "HSE06-D3(BJ)": -0.41, "rev-vdW-DF2": -0.34, "RPBE": -0.09, "ωB97M-V": -0.25}, {"member": "Ge₂H₆(g) + H* → GeH₃* + GeH₄(g)", "note": "Its own record lists a doubt.", "r²SCAN+rVV10": -0.15, "CCSD(T) on a cluster": -0.18, "HSE06-D3(BJ)": -0.26, "rev-vdW-DF2": -0.17, "RPBE": 0.03, "ωB97M-V": -0.16}, {"member": "PH₃(g) + H* → PH₂* + H₂(g)", "r²SCAN+rVV10": -0.27, "CCSD(T) on a cluster": -0.24, "HSE06-D3(BJ)": -0.35, "rev-vdW-DF2": -0.31, "RPBE": -0.05, "ωB97M-V": -0.21}, {"member": "SiCl₄(g) + H* → SiCl₃* + HCl(g)", "note": "Its own record lists a doubt.", "r²SCAN+rVV10": 0.47, "CCSD(T) on a cluster": 0.37, "HSE06-D3(BJ)": 0.18, "rev-vdW-DF2": 0.35, "RPBE": 0.82, "ωB97M-V": 0.41}, {"member": "SiHCl₃(g) + H* → SiHCl₂* + HCl(g)", "r²SCAN+rVV10": 0.6, "CCSD(T) on a cluster": 0.5, "HSE06-D3(BJ)": 0.33, "rev-vdW-DF2": 0.5, "RPBE": 0.92, "ωB97M-V": 0.55}, {"member": "SiH₄(g) + H* → SiH₃* + H₂(g)", "r²SCAN+rVV10": -0.17, "CCSD(T) on a cluster": -0.14, "HSE06-D3(BJ)": -0.28, "rev-vdW-DF2": -0.21, "RPBE": 0.02, "ωB97M-V": -0.09}, {"member": "Si₂H₆(g) + H* → SiH₃* + SiH₄(g)", "r²SCAN+rVV10": -0.29, "CCSD(T) on a cluster": -0.34, "HSE06-D3(BJ)": -0.39, "rev-vdW-DF2": -0.32, "RPBE": -0.11, "ωB97M-V": -0.33}, {"member": "Si₂H₆(g) + H* → Si₂H₅* + H₂(g)", "r²SCAN+rVV10": -0.3, "CCSD(T) on a cluster": -0.34, "HSE06-D3(BJ)": -0.49, "rev-vdW-DF2": -0.36, "RPBE": 0.18, "ωB97M-V": -0.29}, {"member": "Si₃H₈(g) + H* → SiH₃* + Si₂H₆(g)", "r²SCAN+rVV10": -0.23, "CCSD(T) on a cluster": -0.27, "HSE06-D3(BJ)": -0.32, "rev-vdW-DF2": -0.26, "RPBE": -0.07, "ωB97M-V": -0.27}, {"member": "Si₃H₈(g) + H* → Si₂H₅* + SiH₄(g)", "r²SCAN+rVV10": -0.36, "CCSD(T) on a cluster": -0.48, "HSE06-D3(BJ)": -0.54, "rev-vdW-DF2": -0.4, "RPBE": 0.1, "ωB97M-V": -0.46}, {"member": "SnCl₄(g) + H* → SnCl₃* + HCl(g)", "note": "Its own record lists a doubt.", "r²SCAN+rVV10": -0.31, "HSE06-D3(BJ)": -0.63, "rev-vdW-DF2": -0.41, "RPBE": 0.2, "ωB97M-V": -0.39}, {"member": "SnH₄(g) + H* → SnH₃* + H₂(g)", "r²SCAN+rVV10": -0.48, "CCSD(T) on a cluster": -0.49, "HSE06-D3(BJ)": -0.62, "rev-vdW-DF2": -0.51, "RPBE": -0.23, "ωB97M-V": -0.43}], "agreement": {"margin": 0.03, "all methods but CCSD(T) on a cluster and RPBE": {"on_each_member's_sign": {"agree": 15, "disagree": 1, "too_close_to_tell": 1}, "on_each_pair's_order": {"agree": 105, "disagree": 10, "too_close_to_tell": 21}}, "all methods": {"on_each_member's_sign": {"agree": 9, "disagree": 5, "too_close_to_tell": 3}, "on_each_pair's_order": {"agree": 85, "disagree": 36, "too_close_to_tell": 15}}, "HSE06-D3(BJ) against r²SCAN+rVV10": {"on_each_member's_sign": {"agree": 16, "disagree": 0, "too_close_to_tell": 1}, "on_each_pair's_order": {"agree": 110, "disagree": 4, "too_close_to_tell": 22}, "mean_difference": -0.163, "mean_absolute_difference_as_percent_of_the_mean_size": 50.1, "mean_absolute_difference_in_changes_between_members_as_percent_of_their_mean_size": 27.1}, "rev-vdW-DF2 against r²SCAN+rVV10": {"on_each_member's_sign": {"agree": 17, "disagree": 0}, "on_each_pair's_order": {"agree": 115, "disagree": 1, "too_close_to_tell": 20}, "mean_difference": -0.0624, "mean_absolute_difference_as_percent_of_the_mean_size": 19.2, "mean_absolute_difference_in_changes_between_members_as_percent_of_their_mean_size": 11.0}, "ωB97M-V against r²SCAN+rVV10": {"on_each_member's_sign": {"agree": 16, "disagree": 1}, "on_each_pair's_order": {"agree": 110, "disagree": 4, "too_close_to_tell": 22}, "mean_difference": 0.000588, "mean_absolute_difference_as_percent_of_the_mean_size": 19.3, "mean_absolute_difference_in_changes_between_members_as_percent_of_their_mean_size": 24.5}, "RPBE against r²SCAN+rVV10": {"on_each_member's_sign": {"agree": 10, "disagree": 4, "too_close_to_tell": 3}, "on_each_pair's_order": {"agree": 97, "disagree": 19, "too_close_to_tell": 20}, "mean_difference": 0.284, "mean_absolute_difference_as_percent_of_the_mean_size": 87.3, "mean_absolute_difference_in_changes_between_members_as_percent_of_their_mean_size": 37.1}, "CCSD(T) on a cluster against r²SCAN+rVV10": {"on_each_member's_sign": {"agree": 15, "disagree": 0}, "on_each_pair's_order": {"agree": 88, "disagree": 2, "too_close_to_tell": 15}, "mean_difference": -0.0433, "mean_absolute_difference_as_percent_of_the_mean_size": 16.3, "mean_absolute_difference_in_changes_between_members_as_percent_of_their_mean_size": 15.6}}}]}